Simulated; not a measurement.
{"formula": "IrCdTlH6", "space_group": "P312", "property": "orbital make-up of the electronic states", "method": {"name": "r²SCAN, with Löwdin's projections of the states", "program": "our DFT code", "known_error": "In our tests on 61 crystals, our DFT code and VASP agreed within 0.05 eV on a centre and 1 point on a share nine times in ten, but another choice of orbitals often changes a share by 10 to 60% of itself, and typically moves a centre by 0.1 eV, or by 0.3 for an early metal's d and 0.7 for a metal's p."}, "notes": ["Our DFT code projects the states on free atoms' orbitals, made orthogonal by Löwdin's method, and our own script averages over energy, so counts and shares are approximate.", "A shell's centre is the mean energy of the middle 80% of its filled states, over all its element's atoms, and its marks are the means around their 10% and 90% points. Its count includes its share of the bonds, so a formally empty shell has one too.", "In our tests against measurement (in arXiv:1505.05245 and arXiv:2007.11150), r²SCAN put the d states of Zn and Cd 1.6 to 3.2 eV too high.", "Energies are from the valence-band top, and states are counted down to −12 eV, or −17 for Cd 4d, Tl 6s and Tl 6p. A shell may have gaps between its marks, so its centre is a mean and needn't be a level. Weight in a distant band can pull a mark far out, and the centre too.", "The shares of the highest filled and the lowest empty state are means over any states that are degenerate with them. Those within 0.3 eV can differ, since a flatter band nearby can outweigh that state.", "The rest of the states lies in shells that aren't named, such as most elements' outer s, or in no orbital, as between the atoms. Most metals' empty p shells aren't projected on, so their neighbours' counts and shares take in part of that weight.", "These states are calculated without spin–orbit coupling, which would split Ir 5d and Tl 6p.", "The remaining notes are on the crystal's structure and ground state.", "The gap in r²SCAN is typically 20 to 30% too narrow, by our tests.", "With spin–orbit coupling a gap in r²SCAN is usually too narrow, so it needn't be nearer the real one than the gap without."], "values": {"filled_shells": {"Ir 5d": {"electrons_per_atom": 8.1, "centre_eV": -1.84, "lower_mark_eV": -4.9, "upper_mark_eV": -0.5}, "Cd 4d": {"electrons_per_atom": 10.0, "centre_eV": -7.4, "lower_mark_eV": -7.8, "upper_mark_eV": -6.4}, "Tl 6s": {"electrons_per_atom": 1.9, "centre_eV": -3.86, "lower_mark_eV": -6.3, "upper_mark_eV": -0.9}, "Tl 6p": {"electrons_per_atom": 0.9, "centre_eV": -3.12, "lower_mark_eV": -6.4, "upper_mark_eV": -1.1}, "H 1s": {"electrons_per_atom": 1.2, "centre_eV": -3.39, "lower_mark_eV": -7.0, "upper_mark_eV": -0.7}}, "shares_within_0.3_eV_of_the_valence_band_top_percent": {"H 1s": 55, "Ir 5d": 21, "Tl 6s": 14, "Cd 4d": 3, "Tl 6p": 2, "the rest": 5}, "shares_within_0.3_eV_of_the_conduction_band_bottom_percent": {"Tl 6p": 66, "Ir 5d": 20, "H 1s": 7, "the rest": 7}, "shares_of_the_highest_filled_state_percent": {"H 1s": 64, "Tl 6s": 23, "Ir 5d": 5, "Cd 4d": 3, "the rest": 5}, "shares_of_the_lowest_empty_state_percent": {"Tl 6p": 68, "Ir 5d": 22, "H 1s": 4, "the rest": 6}}, "structure": {"cell": {"a": 4.872, "c": 5.714}, "sites": [["Ir", "1a", 0, 0, 0], ["Cd", "1c", "1/3", "2/3", 0], ["Tl", "1f", "2/3", "1/3", 0.5], ["H", "6l", 0.2785, 0.0277, 0.8167]], "relaxed_in": "r²SCAN", "starting_structure": "a calculated one from the Alexandria database"}, "ground_state": {"method": "r²SCAN", "program": "our DFT code", "energy_above_hull_meV_per_atom": 0, "magnetic_order": "none"}, "run_times": {"this_property": ["Our DFT code, r²SCAN single point with density of states (9 atoms, 180 k-points, 1,690-point k-mesh for the density of states): 9 s on 16 vCPUs (Intel Xeon)."]}}